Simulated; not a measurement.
{"formula": "Ti4GeC3", "space_group": "P6_3/mmc", "property": "plasma frequency and Fermi velocity", "method": {"name": "r²SCAN", "program": "The DFT code and BoltzTraP2 26.3.1", "known_error": "In our tests on 28 metals, its plasma frequencies missed the measured ones by 13% in the median and were mostly too high, most of all in the magnets Fe and FeSn, at 1.7 and 2.6 times the measured."}, "notes": ["BoltzTraP2 interpolated the bands from 676 irreducible k-points. The sums over the Fermi surface are at 300 K, without spin–orbit coupling. The plasma frequency is Drude's, unscreened. All electrons are taken to have one mean free path λ, which isn't calculated. Correlations that make electrons heavier are left out."], "values": {"plasma_frequency_eV": 3.92, "rms_fermi_velocity_1e5_m_per_s": 4.64, "resistivity_times_mean_free_path_1e-16_ohm_m2": 16.7, "lowest_plasma_frequency_eV": 3.89, "highest_plasma_frequency_eV": 3.93, "resistivity_times_mean_free_path_along_best_axis_1e-16_ohm_m2": 16.7, "resistivity_times_mean_free_path_along_worst_axis_1e-16_ohm_m2": 16.8}, "structure": {"cell": {"a": 3.088, "c": 22.748}, "sites": [["Ti", "4e", 0, 0, 0.1583], ["Ti", "4f", "1/3", "2/3", 0.0527], ["Ge", "2c", "1/3", "2/3", 0.25], ["C", "2a", 0, 0, 0], ["C", "4f", "1/3", "2/3", 0.6114]], "relaxed_in": "r²SCAN", "starting_structure": "a calculated one from the Materials Cloud three-dimensional crystals database, as copied in the data set Massive Atomic Diversity"}, "ground_state": {"method": "r²SCAN", "program": "dft", "energy_above_hull_meV_per_atom": 0, "magnetic_order": "none"}, "notes_on_the_results": {"notes": ["The plasma frequency is 3.93 eV in the ab plane and 3.89 along c, with a root mean square of 3.92.", "The resistivity times λ is 16.8 × 10⁻¹⁶ Ω m² in the ab plane and 16.7 along c, with a harmonic mean of 16.7."]}, "run_times": {"this_property": ["r²SCAN single point with band energies, 7 runs (16 atoms, 338 k-points): from 7 s (bands at 54 k-points) to 33 s (bands at 320 k-points) on 16 vCPUs, summing to 1.9 min.", "BoltzTraP2, band interpolation and Boltzmann transport, 4 runs (16 atoms, 6 bands): from 5 s (54 irreducible k-points) to 8 s (676 irreducible k-points) on 4 vCPUs, summing to 24 s.", "Together these used 33 vCPU-minutes."]}}